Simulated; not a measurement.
{"formula": "TlFe3(SO4)2(OH)6", "space_group": "R-3m", "property": "dielectric response", "method": {"name": "r²SCAN+U (U = 2.5 eV on Fe) finite displacements for the vibrations and the Born charges, by forces and Berry phases, and HSE06 perturbation theory for the electronic permittivity, at 0 K, in its magnetic order and averaged over that order's domains", "program": "dft", "known_error": "In our tests of this method on magnetic insulators in which HSE06 gave a value, most of them with a U, the electronic permittivity was typically 5% from the measured one (12 crystals, whose mean errors reached 10%), and the static one typically 7% (15, many measured at room temperature, whose mean errors reached 21%), but no tested crystal was molecular or hydrogen-bonded."}, "notes": ["Perturbation theory here doesn't take r²SCAN with spin, so the electronic permittivity is HSE06's, on the same structure.", "Harmonic stretches of bonds to H lie several per cent above the real ones.", "Any group that turns in the real crystal, and would add to the static permittivity, is held here in one orientation.", "The indices and the reflectance, at normal incidence, hold well below the gap and above the vibrations, and the polarisability is by Clausius and Mossotti's relation. A single permittivity is a mean over directions, and the single index and the reflectance follow from the mean electronic permittivity. The principal indices are listed lowest first, and the birefringence is their spread.", "Tensors have x along a and y in the plane of a and b, and a Born tensor is that of the atom at its site's listed position, with a row for each direction of the field. An element's sites are numbered in the structure's order.", "The listed frequencies are harmonic, at Γ and transverse, with each degenerate set given once. Stability away from Γ wasn't calculated.", "The values leave out spin–orbit coupling.", "The remaining notes are on the crystal's structure and ground state.", "In our tests on oxides, the gap in r²SCAN with a U missed measured ones by 0.5 eV on average, and was about as often too wide as too narrow.", "r²SCAN+U can choose the wrong magnetic order, or give one to a crystal that really has none."], "caution": "The crystal's structure or ground state is in some doubt; see the notes after the results.", "structure": {"cell": {"a": 7.365, "c": 17.638}, "sites": [["Tl", "3a", 0, 0, 0], ["Fe", "9d", 0.5, 0, 0.5], ["H", "18h", 0.1382, 0.8618, 0.5557], ["S", "6c", 0, 0, 0.3053], ["O", "6c", 0, 0, 0.3882], ["O", "18h", 0.1097, 0.8903, 0.7235], ["O", "18h", 0.1281, 0.8719, 0.1373]], "relaxed_in": "r²SCAN+U (U = 2.5 eV on Fe)", "starting_structure": "a measured one from the Crystallography Open Database"}, "values": {"static_permittivity": 9.97, "electronic_permittivity": 3.31, "ionic_permittivity": 6.66, "refractive_index": 1.82, "principal_refractive_indices": [1.788, 1.836, 1.836], "birefringence": 0.048, "reflectance_below_the_gap": 0.085, "electronic_polarisability_Å3_per_formula_unit": 28.7, "static_permittivity_tensor": [[9.5, 0, 0], [0, 9.5, 0], [0, 0, 10.9]], "electronic_permittivity_tensor": [[3.37, 0, 0], [0, 3.37, 0], [0, 0, 3.2]], "born_charges_e": [{"site": "Tl", "mean": 1.9, "tensor": [[1.64, 0, 0], [0, 1.64, 0], [0, 0, 2.44]]}, {"site": "Fe", "mean": 3.74, "tensor": [[3.47, 0, 0], [0, 4.55, 0.16], [0, -0.29, 3.21]]}, {"site": "H", "mean": 0.54, "tensor": [[0.61, -0.17, -0.15], [-0.17, 0.41, 0.09], [-0.3, 0.17, 0.61]]}, {"site": "S", "mean": 4.11, "tensor": [[4.19, 0, 0], [0, 4.19, 0], [0, 0, 3.93]]}, {"site": "O1", "mean": -1.68, "tensor": [[-1.19, 0, 0], [0, -1.19, 0], [0, 0, -2.66]]}, {"site": "O2", "mean": -1.76, "tensor": [[-2.24, 0.76, -0.73], [0.76, -1.36, 0.42], [-0.56, 0.32, -1.68]]}, {"site": "O3", "mean": -1.78, "tensor": [[-1.62, -0.65, -0.04], [-0.65, -2.37, 0.02], [0.09, -0.05, -1.37]]}], "infrared_active_frequencies_cm-1": [53, 77, 128, 157, 199, 211, 227, 235, 280, 323, 416, 434, 453, 483, 556, 600, 610, 646, 988, 990, 1060, 1162, 3592, 3618], "permittivity_that_each_adds": [0.66, 1.15, 0.04, 0.48, 0.49, 0.44, 1.07, 0.0, 0.45, 0.13, 0.01, 0.21, 0.25, 0.41, 0.26, 0.0, 0.02, 0.09, 0.24, 0.01, 0.11, 0.1, 0.02, 0.01], "other_optical_frequencies_cm-1": [104, 133, 134, 169, 203, 218, 220, 289, 334, 415, 416, 444, 501, 543, 562, 610, 626, 765, 954, 993, 995, 1001, 1085, 1157, 3593, 3624], "highest_polar_longitudinal_frequency_cm-1": 3635}, "ground_state": {"method": "r²SCAN+U", "program": "dft", "energy_above_hull_meV_per_atom": 0, "magnetic_order": "ferrimagnetic", "kind_of_order_is_decided_in_this_method": false}, "notes_on_the_results": {"notes": ["Of the 6.66 that the ions add to the mean permittivity, 1.15 comes from the vibration at 77 cm⁻¹ (kinetic energy 68% Tl and 19% O), 1.07 from that at 227 cm⁻¹ (79% O and 18% Fe) and 0.66 from that at 53 cm⁻¹ (66% Tl, 16% O and 13% Fe). The polar vibrations' mean frequency, weighted by what each adds and taken over inverse squares, is 114 cm⁻¹.", "The lowest optical vibration's kinetic energy is 66% Tl, 16% O and 13% Fe, and the highest one's 94% H.", "The structure's symmetry forbids piezoelectricity.", "For comparison, the crystal was relaxed again and calculated wholly in PBEsol, with a U of 3.5 eV on Fe. Its volume there is 1.8% smaller. Its gap on the k-mesh is then 1.39 eV. That gives a mean electronic permittivity of 4.15 and a static one of 11.7, with the lowest vibration at 53 cm⁻¹. That relaxation, and any run in PBEsol with phonons or Berry phases, count in this record's times, but not in its values.", "The remaining notes are on the crystal's structure and ground state.", "The crystal's relaxation began in space group R32 with 26 atoms in the primitive cell, and ended within 0.03 Å of the higher symmetry of space group R-3m.", "The magnetic order is undecided, since the lowest states are too close to rank with confidence.", "The gap depends on the order: in r²SCAN+U and on the same k-points, another state, with opposed spins and no net moment, has a gap that is 0.17 eV wider.", "A non-collinear magnetic order, of which none was calculated, is likely to be lower.", "In its magnetic order, a distortion shifts atoms by up to 0.01 Å, which is averaged out in the structure that is given."]}, "run_times": {"this_property": ["r²SCAN+U finite-difference Γ-point phonons with their ground state (26 atoms, 60 k-points, spin-polarised): 11 min on 16 vCPUs (AMD EPYC).", "r²SCAN+U single point with Berry-phase polarisation, 46 runs (26 atoms, 4×4×4 k-mesh, spin-polarised): 14 to 26 s each on 16 vCPUs (AMD EPYC), summing to 15 min.", "HSE06 single point (26 atoms, 16 k-points, spin-polarised): 27 s on 16 vCPUs (AMD EPYC).", "HSE06 DFPT permittivity and Born charges with their ground state (26 atoms, 16 k-points, further k-points of its own for the field's response, spin-polarised): 3.6 min on 32 vCPUs (AMD EPYC).", "PBEsol+U single point (26 atoms, 36 k-points, spin-polarised): 19 s on 4 vCPUs (AMD EPYC).", "PBEsol+U relaxation, 2 runs (26 atoms, spin-polarised): 17 s (36 k-points, 8 steps) and 17 s (144 k-points, 2 steps) on 16 vCPUs (AMD EPYC).", "PBEsol+U single point with band energies, 2 runs (26 atoms, 144 k-points, spin-polarised): 15 s (bands at 11 k-points) and 22 s (bands at 78 k-points) on 16 vCPUs (AMD EPYC).", "PBEsol+U DFPT Γ-point phonons, permittivity and Born charges with their ground state (26 atoms, 96 k-points, further k-points of its own for the field's response, spin-polarised): 3.8 min on 16 vCPUs (AMD EPYC).", "Together these used 10 vCPU-hours."]}}